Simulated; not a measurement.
{"material": "amorphous Hf₇₃Si₂₇ oxynitride with 48% N", "nominal_atomic_percent": {"Hf": 27.94, "N": 29.63, "O": 32.1, "Si": 10.33}, "how_its_cells_were_made": "The learned potential PET-MAD-S 1.6 cooled 6 melts of about 102 atoms (starting temperature 4300 to 4500 K) at 95 to 99 K/ps, with its pressure corrected to DFT's, to 45% of their starting temperature, and then to 300 K in a few ps. VASP, in r²SCAN+rVV10 without spin, then relaxed each glass's atoms and volume at 0 K. Springs kept the hot anions from pairing. So fast a quench leaves more disorder than a real glass has, and the composition may really crystallise or unmix.", "cell": "Number 2 of 6. One cell's values scatter about the glass's.", "atoms_in_the_cell": {"Hf": 29, "N": 30, "O": 33, "Si": 10}, "structure": {"method": "A learned potential's quench, last relaxed in r²SCAN+rVV10 by our DFT code.", "cubic_cell_side_angstrom": 10.88, "positions_angstrom": {"Hf": [[7.6, 6.43, 6.84], [10.47, 5.13, 7.14], [5.66, 3.9, 7.12], [5.32, 0.48, 4.79], [5.25, 5.9, 4.45], [2.81, 5.95, 7.47], [10.61, 8.36, 3.9], [7.04, 1.08, 7.77], [7.56, 10.13, 10.35], [2.11, 1.59, 7.08], [7.46, 4.24, 9.91], [4.78, 6.47, 1.34], [1.85, 6.2, 10.76], [1.87, 0.4, 4.04], [4.43, 3.48, 9.96], [5.89, 9.05, 6.96], [7.14, 8.59, 2.94], [9.45, 5.32, 3.75], [8.94, 10.67, 5.43], [3.68, 8.78, 3.81], [7.67, 1.66, 2.11], [10.43, 2.32, 3.58], [1.59, 8.94, 6.65], [0.95, 3.4, 9.29], [10.03, 4.26, 0.55], [1.96, 3.94, 2.2], [7.66, 2.85, 5.0], [9.13, 7.33, 0.91], [4.68, 0.58, 1.54]], "N": [[0.4, 6.45, 3.68], [5.76, 5.27, 10.62], [10.34, 8.89, 5.92], [0.27, 1.1, 5.43], [10.75, 4.05, 2.45], [1.13, 6.14, 6.29], [8.48, 0.74, 9.29], [8.69, 1.7, 6.66], [6.68, 4.78, 5.48], [8.66, 1.22, 3.89], [9.05, 0.33, 1.0], [4.25, 2.7, 1.09], [3.14, 1.8, 5.35], [1.51, 5.39, 8.9], [4.07, 7.36, 10.32], [0.19, 8.99, 8.3], [5.9, 2.1, 3.16], [6.94, 10.56, 6.03], [4.46, 9.62, 5.56], [3.66, 10.79, 3.18], [8.64, 6.97, 2.86], [3.06, 5.53, 1.43], [0.51, 2.96, 7.36], [1.68, 9.16, 4.45], [4.44, 5.11, 8.46], [9.83, 3.6, 5.27], [5.95, 2.13, 6.16], [6.02, 2.76, 9.02], [5.42, 7.47, 3.16], [8.33, 2.86, 0.38]], "O": [[8.11, 8.53, 7.27], [10.86, 6.3, 0.54], [9.91, 4.29, 9.23], [1.66, 2.15, 3.0], [6.23, 10.41, 3.03], [8.31, 3.58, 3.09], [10.44, 8.86, 1.85], [1.68, 8.36, 10.49], [3.08, 7.85, 7.5], [6.27, 10.2, 8.72], [9.51, 8.78, 10.31], [6.09, 7.32, 5.78], [8.44, 5.57, 0.25], [8.72, 9.38, 3.93], [6.47, 0.5, 0.62], [9.57, 6.75, 7.97], [2.85, 2.57, 8.81], [3.37, 8.26, 1.7], [0.5, 10.48, 0.02], [6.17, 7.25, 8.45], [5.7, 4.9, 2.52], [2.24, 10.62, 7.39], [3.8, 10.26, 0.11], [9.19, 6.04, 5.68], [3.84, 4.41, 6.05], [3.19, 6.59, 4.56], [0.22, 0.25, 2.74], [10.71, 2.2, 10.58], [3.87, 3.8, 3.54], [7.47, 4.77, 7.96], [7.35, 8.54, 0.94], [1.33, 4.1, 0.29], [1.79, 4.31, 4.49]], "Si": [[9.75, 8.33, 7.42], [3.14, 3.42, 4.94], [5.06, 3.37, 2.45], [5.16, 6.37, 9.39], [9.21, 1.52, 10.59], [10.24, 2.28, 6.31], [1.62, 5.99, 4.69], [0.23, 9.17, 9.94], [3.29, 8.74, 0.14], [10.49, 10.44, 1.41]]}}, "density": {"method": "The volume that VASP's r²SCAN+rVV10 gave after the learned potential's quench.", "known_error": "It was 4% from the measured density (root mean square) in 45 oxide glasses and dense films.", "g_per_cm3": 8.26}, "thermal_conductivity": {"method": "Calculated by the harmonic theory of Allen and Feldman, in r²SCAN+rVV10 without spin, by our plane-wave PAW DFT code. That relaxed the cell's atoms again at its volume, to 0.003 eV/Å, and found its force constants by perturbation theory, at 500 eV and Γ. They were interpolated to 4×4×4 wavevectors, with the long-ranged forces of the Born charges. A mode's diffusivity sums its couplings to the others by the heat flux, and we gave that sum's delta function a Gaussian's standard deviation of 1.2 meV, which is four spacings of the lower half of the modes. The modes have Bose–Einstein statistics, and the structure is frozen at every temperature. Anharmonicity, the long free paths of sound waves, any electrons' heat and a film's interfaces are left out.", "known_error": "It usually reads low, and it failed its check on films. For about 55 bulk oxide glasses at room temperature, it gave a median 0.8 of the measured value, and 0.65 to 1.1 for eight in ten. About a quarter of those were measured as diffusivities, which we multiplied by our own heat capacities. For 19 oxide and nitride films the median was 0.8 too, but that range was 0.5 to 1.6, and it predicted the changes between one laboratory's films no better than assuming none. In–Zn and In–Ga–Zn oxides read 0.45 to 0.75, and no oxide of Hf or Zr could be checked. Other temperatures are nearly unchecked, and the cold values can be much lower still, as Si₃N₄'s was at 100 K.", "at_300_k_w_per_m_k": 0.705, "along_x_y_and_z_at_300_k_w_per_m_k": [0.694, 0.716, 0.705], "by_temperature_w_per_m_k": {"100 K": 0.345, "150 K": 0.471, "200 K": 0.571, "250 K": 0.648, "300 K": 0.705, "400 K": 0.78, "500 K": 0.824, "600 K": 0.851}}, "dielectric_response": {"method": "Perturbation theory in r²SCAN+rVV10 by our DFT code, on a shifted 2×2×2 mesh, with the ions' part from the harmonic modes at Γ. One soft mode can dominate that part in a cell.", "known_error": "These weren't themselves checked against measurements. In 356 oxide cells both constants were a median 2% above those of a method in VASP, whose static constant erred by about 25% against measured oxides. That one was 1.6 to 1.8 times too high for five of nine films with much La or Zr, and only 0.4 to 0.6 of the four highest measured constants, those of Nb₂O₅, SrTa₂O₆, LaLuO₃ and a bismuth borate.", "electronic_dielectric_constant": 5.17, "static_dielectric_constant": 19.7, "mean_born_charges_e": {"Hf": 4.73, "N": -3.0, "O": -2.46, "Si": 3.39}}, "run_times": ["r²SCAN+rVV10 relaxation, perturbation theory with a field and Allen–Feldman sums in our DFT code (102 atoms): 1,025 s on 16 vCPUs (AMD EPYC)."]}